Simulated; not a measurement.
{"formula": "CoPt", "space_group": "P4/mmm", "property": "dilute substitutional solute", "of": {"solute": "Sr"}, "method": {"name": "r²SCAN supercell, relaxed in a fixed cell and corrected for its strain", "program": "dft", "known_error": "In pure non-magnetic metals, plain r²SCAN missed 22 measured heats of solution by 0.13 eV on average and up to 0.5, 32 changes of volume by 0.6 Å³ and up to 3.8, with transition metals' the worst, and 18 bindings with a vacancy by 0.07 eV and up to 0.2, and all three heats at saturation were 0.3 to 0.7 eV too high; no compound was checked; no magnet was checked in this functional."}, "notes": ["One atom of Sr took the place of one of Co or Pt in a ferromagnetic supercell of 64 atoms that repeats every 10.6 Å, and the atoms were relaxed in the fixed cell. Each of two unlike sites was calculated.", "No site between the atoms was calculated. Each relaxation kept its starting symmetry, so a lower form with less would have been missed. Zero-point motion and the entropy of vibrations are left out.", "The values leave out spin–orbit coupling.", "The remaining notes are on the crystal's structure and ground state.", "r²SCAN puts the magnetic metals Cr, Fe and Co too low in energy beside many of their compounds, so one that has been made can seem unstable, most of all where that element is among its competing phases.", "r²SCAN can give a metal moments that are too large, or that the real one lacks, and can choose the wrong order."], "caution": "Some of these results are doubtful; see the notes after them.", "structure": {"cell": {"a": 2.675, "c": 3.732}, "sites": [["Co", "1a", 0, 0, 0], ["Pt", "1d", 0.5, 0.5, 0.5]], "relaxed_in": "r²SCAN", "starting_structure": "a measured one from the Crystallography Open Database"}, "values": {"replaces": "Co", "heat_of_solution_from_its_element_eV": 1.33, "chemical_potential_of_the_replaced_atom_for_that_heat_from_its_element_eV": -0.1, "heat_of_solution_at_saturation_eV": 4.02, "change_of_volume_Å3_per_solute_atom": 18.3}, "ground_state": {"method": "r²SCAN", "program": "dft", "energy_above_hull_meV_per_atom": 2, "magnetic_order": "ferromagnetic"}, "notes_on_the_results": {"notes": ["Its heat of solution on Co is 1.33 eV, counted from fcc Sr (space group Fm-3m, ferromagnetic in r²SCAN, unlike the real metal; the moments lower it by about 8 meV per atom). That is for the growth of the host that favours the solute most, with a chemical potential, counted from the element at 0 K, of −0.10 eV for Co, in equilibrium with solid CoPt₂ from Alexandria. It would be 3.08 eV on Pt, in the growth that favours each. At saturation the heat on Co is 4.02 eV, with chemical potentials, counted from the elements at 0 K, of −2.70 eV for Sr and −0.10 eV for Co, in equilibrium with solid Co₃Pt from the Materials Project and solid SrPt₅ from the Materials Project. The higher that is, the less dissolves.", "Relaxing moves the nearest atoms: 8 Pt by 0.14 Å outwards on average; 4 Co by 0.19 Å outwards on average. By the cell's stress and the host's bulk modulus, each atom of Sr would swell the crystal by 18.3 Å³, or 137% of a mean atom's volume. For the fixed cell's strain, 0.18 eV has been taken off its energy there. For so large a misfit, larger cells changed the heats by up to 0.2 eV in our tests. The Sr has next to no moment. It changes the crystal's net moment by −2.82 μB."]}, "run_times": {"this_property": ["Choice of a supercell: 5 s on 16 vCPUs (Intel Xeon).", "r²SCAN single point, 3 runs (2 atoms, 6,144 k-points, spin-polarised): 11 to 41 s each on 4 vCPUs, summing to 93 s.", "r²SCAN single point, 2 runs (64 atoms, 192 k-points, spin-polarised): 6.0 to 7.9 min each on 16 vCPUs (AMD EPYC).", "r²SCAN relaxation in a fixed cell, 4 runs (64 atoms, 16 k-points, spin-polarised): from 75 s (4 steps) to 3.4 min (5 steps) on 16 vCPUs, summing to 9.4 min.", "Together these used 6.4 vCPU-hours.", "Its runs, timed or not, include those on the perfect crystal, but not any shared ones behind its elements' energies and its competing phases."]}}